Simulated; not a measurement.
{"formula": "ScFe2", "space_group": "P6_3/mmc", "property": "orbital make-up of the electronic states", "method": {"name": "r²SCAN, with Löwdin's projections of the states", "program": "our DFT code", "known_error": "In our tests on 61 crystals, our DFT code and VASP agreed within 0.05 eV on a centre and 1 point on a share nine times in ten, but another choice of orbitals often changes a share by 10 to 60% of itself, and typically moves a centre by 0.1 eV, or by 0.3 for an early metal's d and 0.7 for a metal's p."}, "notes": ["Our DFT code projects the states on free atoms' orbitals, made orthogonal by Löwdin's method, and our own script averages over energy, so counts and shares are approximate.", "A shell's centre is the mean energy of the middle 80% of its filled states, over all its element's atoms, and its marks are the means around their 10% and 90% points. Its count includes its share of the bonds, so a formally empty shell has one too.", "Energies are from the Fermi level, and states are counted down to −12 eV, or −17 for Sc 3d. A shell may have gaps between its marks, so its centre is a mean and needn't be a level. Weight in a distant band can pull a mark far out, and the centre too.", "Densities of states are of both spins, and are converged to about 5%, except beside narrow peaks and in dips. Those at the Fermi level are averaged over about 0.1 eV, so beside a steep edge they take in its tail.", "The rest of the states lies in shells that aren't named, such as most elements' outer s, or in no orbital, as between the atoms. Most metals' empty p shells aren't projected on, so their neighbours' counts and shares take in part of that weight.", "The d shell of Sc is wide enough to take in part of the neighbours' states, so its weight in the filled states and at the Fermi level can be too high.", "The remaining notes are on the crystal's structure and ground state.", "r²SCAN puts the magnetic metals Cr, Fe and Co too low in energy beside many of their compounds, so one that has been made can seem unstable, most of all where that element is among its competing phases.", "r²SCAN can give a metal moments that are too large, or that the real one lacks, and can choose the wrong order."], "values": {"filled_shells": {"Sc 3d": {"electrons_per_atom": 2.0, "centre_eV": -1.42, "lower_mark_eV": -3.6, "upper_mark_eV": -0.2}, "Fe 3d": {"electrons_per_atom": 6.8, "centre_eV": -2.01, "lower_mark_eV": -3.6, "upper_mark_eV": -0.5}}, "states_at_the_fermi_level_per_eV_per_atom": 0.69, "mean_states_per_eV_per_atom_in_ranges_from_the_fermi_level": {"−1.5 to 0 eV": 1.53, "−0.3 to 0 eV": 1.1, "0 to 0.3 eV": 0.4, "0 to 1.5 eV": 0.52}, "shares_at_the_fermi_level_percent": {"Fe 3d": 53, "Sc 3d": 27, "the rest": 20}, "states_at_the_fermi_level_per_eV_per_atom_of_its_element": {"Sc 3d": 0.55, "Fe 3d": 0.55}}, "structure": {"cell": {"a": 4.989, "c": 8.134}, "sites": [["Sc", "4f", "1/3", "2/3", 0.0631], ["Fe", "2a", 0, 0, 0], ["Fe", "6h", 0.8331, 0.6662, 0.25]], "relaxed_in": "r²SCAN", "starting_structure": "a calculated one from the Materials Project"}, "ground_state": {"method": "r²SCAN", "program": "our DFT code", "energy_above_hull_meV_per_atom": 18, "magnetic_order": "ferrimagnetic"}, "notes_on_the_results": {"notes": ["Within 1.5 eV of the Fermi level the density of states, per eV and atom and averaged over about 0.1 eV, is highest (2.44) at −0.60 eV. It stays above half of that from −1.18 to −0.18 eV. Within 1.5 eV of the Fermi level it is lowest (0.31) at +0.25 eV.", "The remaining notes are on the crystal's structure and ground state.", "The crystal lies 18 meV per atom above another structure of this formula, a measured one (COD 1523284) in space group Fd-3m."]}, "run_times": {"this_property": ["Our DFT code, r²SCAN single point with density of states (12 atoms, 320 k-points, 1,800-point k-mesh for the density of states, spin-polarised): 34 s on 16 vCPUs (AMD EPYC)."]}}